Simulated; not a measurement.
{"formula": "YMnCrO6", "space_group": "P-31c", "property": "band gap", "method": {"name": "HSE06, without phonons or spin–orbit coupling", "program": "dft", "known_error": "In our tests on 44 magnetic insulators of 3d metals, HSE06 missed the measured gap, mostly an edge of absorption, by 0.7 eV on average, and was usually too wide."}, "notes": ["The least direct gap is taken within one spin.", "HSE06's band edges were sought on its k-mesh, at points where the ground state's bands lie at or near their edges, and where its own levels pointed to a narrower gap. So a place that symmetry doesn't fix is usually taken from those bands, and is only rough.", "HSE06 can hold up moments and open a false gap in a compound that is really a metal, as many with one d electron or a mixed valence are.", "Coordinates of k are in the reciprocal axes of the conventional cell.", "The remaining notes are on the crystal's structure and ground state.", "r²SCAN+U can choose the wrong magnetic order, or give one to a crystal that really has none."], "structure": {"cell": {"a": 4.909, "c": 9.695}, "sites": [["Y", "2b", 0, 0, 0], ["Mn", "2c", "1/3", "2/3", 0.25], ["Cr", "2d", "2/3", "1/3", 0.25], ["O", "12i", 0.0032, 0.3726, 0.643]], "relaxed_in": "r²SCAN+U (U = 1.7 eV on Mn and 1 eV on Cr)", "starting_structure": "a calculated one from the Open Quantum Materials Database"}, "values": {"band_gap_eV": 1.85, "gap_type": "indirect", "valence_top_at": "near k = (0.25, 0.25, 0.14)", "conduction_bottom_at": "M", "least_direct_gap_eV": 1.9, "least_direct_gap_at": "M", "sizes_of_the_largest_moments_within_atomic_spheres_μB": {"Mn": 2.59, "Cr": 1.04}}, "ground_state": {"method": "r²SCAN+U", "program": "dft", "energy_above_hull_meV_per_atom": 91, "band_gap_eV": 0.43, "magnetic_order": "ferromagnetic"}, "notes_on_the_results": {"notes": ["Both edges belong to the majority spin."]}, "run_times": {"this_property": ["HSE06 single point with band energies (18 atoms, 48 k-points, bands at 4 k-points, spin-polarised): 54 s on 16 vCPUs (AMD EPYC)."]}}